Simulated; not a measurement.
{"formula": "SnTe", "space_group": "P6_3/mmc", "property": "plasma frequency and Fermi velocity", "method": {"name": "r²SCAN+rVV10", "program": "The DFT code and BoltzTraP2 26.3.1", "known_error": "In our tests on 28 metals, its plasma frequencies missed the measured ones by 13% in the median and were mostly too high, most of all in the magnets Fe and FeSn, at 1.7 and 2.6 times the measured."}, "notes": ["BoltzTraP2 interpolated the bands from 2028 irreducible k-points. The sums over the Fermi surface are at 300 K, without spin–orbit coupling. The plasma frequency is Drude's, unscreened. All electrons are taken to have one mean free path λ, which isn't calculated. Correlations that make electrons heavier are left out."], "values": {"plasma_frequency_eV": 2.47, "rms_fermi_velocity_1e5_m_per_s": 7.03, "resistivity_times_mean_free_path_1e-16_ohm_m2": 60.9, "lowest_plasma_frequency_eV": 2.03, "highest_plasma_frequency_eV": 3.17, "resistivity_times_mean_free_path_along_best_axis_1e-16_ohm_m2": 39.2, "resistivity_times_mean_free_path_along_worst_axis_1e-16_ohm_m2": 84.2}, "structure": {"cell": {"a": 4.345, "c": 7.881}, "sites": [["Sn", "2a", 0, 0, 0], ["Te", "2c", "1/3", "2/3", 0.25]], "relaxed_in": "r²SCAN+rVV10", "starting_structure": "a calculated one from the Alexandria database"}, "ground_state": {"method": "r²SCAN+rVV10", "program": "dft", "energy_above_hull_meV_per_atom": 68, "magnetic_order": "none"}, "notes_on_the_results": {"notes": ["The plasma frequency is 2.03 eV in the ab plane and 3.17 along c, with a root mean square of 2.47. On their own k-mesh, these sums have 0.15 states per eV and atom at the Fermi level.", "The resistivity times λ is 84.2 × 10⁻¹⁶ Ω m² in the ab plane and 39.2 along c, with a harmonic mean of 60.9.", "The remaining notes are on the crystal's structure and ground state.", "The crystal lies 68 meV per atom above another structure of this formula, a measured one (COD 4031692) in space group Fm-3m."]}, "run_times": {"this_property": ["r²SCAN+rVV10 single point with band energies, 2 runs (4 atoms, 405 k-points): 9 s (bands at 64 k-points) and 19 s (bands at 135 k-points) on 4 vCPUs (Intel Xeon).", "r²SCAN+rVV10 single point with band energies, 7 runs (4 atoms, 405 k-points): from 5 s (bands at 336 k-points) to 23 s (bands at 2,028 k-points) on 16 vCPUs, summing to 68 s.", "BoltzTraP2, band interpolation and Boltzmann transport, 5 runs (4 atoms, 3 bands): from 8 s (135 irreducible k-points) to 62 s (2,028 irreducible k-points) on 4 vCPUs, summing to 1.7 min.", "Together these used 27 vCPU-minutes."]}}